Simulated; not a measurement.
{"formula": "Sr4OBr6", "space_group": "P6_3mc", "property": "lattice thermal conductivity", "of": {"temperature_K": 300}, "method": {"name": "the phonons' Boltzmann equation with three-phonon, four-phonon and isotope scattering, and wave-like tunnelling between branches, on forces from r²SCAN+rVV10", "program": "The DFT code, phono3py 4.13 and FourPhonon 1.3, with our own scripts for the force constants", "known_error": "In our test of r²SCAN near 300 K on 44 crystals that are bonded in three dimensions, it lay typically 13% above single crystals' measured values and 50% above polycrystals', and one in ten was off by a factor of 2."}, "notes": ["The crystal is taken as perfectly ordered, and any mixing of its elements on one kind of site, as in a solid solution, would usually lower the conductivity, and greatly if their masses differ widely.", "The conductivity is a mean over directions, for the perfect lattice as it is at 0 K, whether or not that survives to this temperature.", "The force constants were fitted to the forces in 64 randomly displaced supercells, with Born charges found by perturbation theory with r²SCAN.", "The strongest bonds set the cubic forces' share, which says little of a loosely held atom.", "The carriers' medians are weighted by the heat that each mode carries, and that of the free path needn't be the product of the other two. These medians follow whichever modes still carry the heat, so more scattering can raise them.", "Branches are counted from the lowest at each wavevector.", "The phonons' mesh has 343 wavevectors, and a listed mode's share of the heat is that of all its equivalent wavevectors together. The modes nearest Γ also stand for the longer waves that the mesh misses, so their shares, and those of the lowest frequencies, depend on the mesh.", "Tunnelling between branches is in the conductivity, and is left out of the shares of the heat and of the medians.", "An element's sites are numbered in the order in which the structure lists them.", "Wavevectors q are in the reciprocal axes of the conventional cell.", "The remaining notes are on the crystal's structure and ground state.", "The gap of a halide in r²SCAN+rVV10 is typically 25 to 35% too narrow, by our tests."], "structure": {"cell": {"a": 9.835, "c": 7.522}, "sites": [["Sr", "2b", "1/3", "2/3", 0], ["Sr", "6c", 0.2002, 0.7998, 0.4135], ["O", "2b", "1/3", "2/3", 0.3138], ["Br", "6c", 0.1372, 0.8628, 0.027], ["Br", "6c", 0.4665, 0.5335, 0.7096]], "relaxed_in": "r²SCAN+rVV10", "starting_structure": "a calculated one from the Materials Project"}, "values": {"conductivity_W_per_m_K": 0.83, "conductivity_by_axis_W_per_m_K": {"a": 0.82, "b": 0.82, "c": 0.86}, "isotopically_pure_conductivity_W_per_m_K": 0.84, "conductivity_in_100_nm_grains_W_per_m_K": 0.71, "conductivity_by_axis_within_one_100_nm_grain_W_per_m_K": {"a": 0.7, "b": 0.7, "c": 0.72}, "frequency_below_which_heat_is_carried_in_100_nm_grains_cm-1": {"50%": 34, "90%": 120}, "percent_of_heat_by_the_lowest_three_branches_in_100_nm_grains": 65, "lattice_thermal_diffusivity_mm2_per_s": 0.6, "isochoric_heat_capacity_MJ_per_m3_K": 1.39, "heat_carriers": {"median_free_path_nm": 14, "median_speed_km_per_s": 1.7, "median_lifetime_ps": 7.6, "percent_of_heat_capacity_that_carries_half_the_heat": 0.77}, "frequency_below_which_heat_is_carried_cm-1": {"50%": 28, "90%": 108}, "percent_of_heat_by_frequency_cm-1": {"0 to 20": 20, "20 to 40": 47, "40 to 60": 12, "60 to 80": 4, "80 to 100": 5, "100 to 120": 3, "120 to 140": 2, "140 to 160": 2, "over 160": 4}, "percent_of_heat_by_branch": {"1": 22, "2": 22, "3": 28, "4": 3, "5": 2, "6": 1, "7 to 66": 22}, "modes_that_carry_the_most_heat": [{"branch": 3, "at": "q = (1/7, 0, 0)", "equivalent_wavevectors": 6, "frequency_cm-1": 20, "speed_km_per_s": 3.5, "lifetime_ps": 18, "percent_of_heat": 6.9}, {"branch": 3, "at": "q = (1/7, 0, 1/7)", "equivalent_wavevectors": 12, "frequency_cm-1": 28, "speed_km_per_s": 3.1, "lifetime_ps": 12, "percent_of_heat": 6.8}, {"branch": 1, "at": "q = (1/7, 0, 0)", "equivalent_wavevectors": 6, "frequency_cm-1": 10, "speed_km_per_s": 1.7, "lifetime_ps": 50, "percent_of_heat": 4.6}, {"branch": 2, "at": "q = (1/7, 0, 1/7)", "equivalent_wavevectors": 12, "frequency_cm-1": 16, "speed_km_per_s": 1.9, "lifetime_ps": 18, "percent_of_heat": 3.8}, {"branch": 3, "at": "q = (0, 0, 1/7)", "equivalent_wavevectors": 2, "frequency_cm-1": 22, "speed_km_per_s": 3.4, "lifetime_ps": 24, "percent_of_heat": 3.7}, {"branch": 1, "at": "q = (1/7, 0, 1/7)", "equivalent_wavevectors": 12, "frequency_cm-1": 15, "speed_km_per_s": 1.7, "lifetime_ps": 17, "percent_of_heat": 3.0}, {"branch": 2, "at": "q = (1/7, 0, 0)", "equivalent_wavevectors": 6, "frequency_cm-1": 11, "speed_km_per_s": 1.9, "lifetime_ps": 27, "percent_of_heat": 2.9}, {"branch": 3, "at": "q = (1/7, 1/7, 1/7)", "equivalent_wavevectors": 12, "frequency_cm-1": 38, "speed_km_per_s": 2.5, "lifetime_ps": 6.9, "percent_of_heat": 2.0}], "heat_capacity_weighted_anharmonic_linewidth_percent_of_frequency": 3.1, "cubic_forces_at_classical_thermal_displacements_percent_of_harmonic": 20, "four_phonon_percent_of_heat_carrying_phonons_scattering": 12, "tunnelling_percent_of_conductivity": 26}, "ground_state": {"method": "r²SCAN+rVV10", "program": "dft", "energy_above_hull_meV_per_atom": 0, "magnetic_order": "none"}, "notes_on_the_results": {"notes": ["The conductivity would be 18% higher without four-phonon scattering, and unchanged in the relaxation-time approximation.", "Our own correction for the longest sound waves, which phono3py's mesh samples poorly, gives 11% of the conductivity.", "The grains' walls are taken to scatter every phonon. The conductivity in grains includes 0.21 W/(m K) of tunnelling, which was calculated again with the walls' scattering added to the modes' widths. The values by axis within one grain include tunnelling.", "Tunnelling isn't calculated again for the mean values without four-phonon scattering and with one isotope of each element, but is held at 0.21 W/(m K).", "By the fitted force constants, the lowest optical mode at Γ is 50 cm⁻¹, moving the atoms mostly perpendicular to c, with 54% of its kinetic energy on Sr (47% on Sr1) and 46% on Br (31% on Br2 and 15% on Br1); and the lowest mode of the waves that double the cell, at M, is 28 cm⁻¹, moving the atoms mostly along c, with 58% of its kinetic energy on Br (30% on Br2 and 28% on Br1) and 41% on Sr (29% on Sr2 and 12% on Sr1). Under 40 cm⁻¹ the fit can be off by tens of cm⁻¹, and can hide a weak instability. A mode can be low because its atoms are heavy, so these shares needn't show which atom is held most loosely.", "A separate calculation of its harmonic spectrum, by frozen waves, found no imaginary mode at its own wavevectors."]}, "run_times": {"this_property": ["Drawing of randomly displaced supercells: 2 s on 4 vCPUs (AMD EPYC).", "r²SCAN+rVV10 single point, 68 runs: from 9 s (66 atoms, 2 k-points) to 45 s (110 atoms, 4 k-points) on 16 vCPUs (AMD EPYC), summing to 19 min.", "r²SCAN DFPT permittivity and Born charges with their ground state (22 atoms, 3×3×3 k-mesh, further k-points of its own for the field's response): 27 s on 16 vCPUs (AMD EPYC).", "phono3py and FourPhonon, phonon Boltzmann transport with three-phonon scattering and randomly sampled four-phonon processes, after a fit of force constants to given forces (22 atoms, 343 three-phonon q-points): 3.0 min on 16 vCPUs (AMD EPYC).", "Together these used 5.9 vCPU-hours."]}}